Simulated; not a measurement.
{"formula": "Sr2GeSe2S2", "space_group": "Ama2", "property": "surface energy and band edges", "of": {"face": "(0 1 1)", "terminations": ["S, with Ge at 0.47 Å beneath it as cut", "2 Sr, with S at 0.51 Å beneath it as cut"]}, "method": {"name": "r²SCAN+rVV10 on a slab", "program": "dft"}, "notes": ["The cut breaks 7.9 Sr–S (3.11 to 3.25 Å), 6.3 Sr–Se (3.15 to 3.24 Å) and 1.6 Ge–S (2.22 Å) bonds per nm², for the two new faces together.", "The slab's two sides differ, so its energy and stress are their means, and any pair of numbers is in the order of the terminations.", "The slab is bare and stoichiometric. A learned potential (PET-OMat) chose its cut.", "The remaining notes are on the crystal's structure and ground state.", "The gap in r²SCAN+rVV10 is typically 20 to 30% too narrow, by our tests."], "caution": "Some of these results are doubtful; see the notes after them.", "structure": {"cell": {"a": 10.034, "b": 10.278, "c": 7.245}, "sites": [["Sr", "4a", 0, 0, 0], ["Sr", "4b", 0.25, 0.1815, 0.4553], ["Ge", "4b", 0.25, 0.2818, 0.9604], ["Se", "8c", 0.0583, 0.2917, 0.1479], ["S", "4b", 0.25, 0.0867, 0.8275], ["S", "4b", 0.25, 0.4295, 0.7341]], "relaxed_in": "r²SCAN+rVV10", "starting_structure": "a calculated one, made by putting other elements into a structure from the Materials Project or the Crystallography Open Database and relaxing it with the learned potential PET-OMat", "slab": {"atoms": 42, "thickness_A": 17.8, "surface_cell": {"a": 6.29, "b": 10.03, "gamma": 90.0}}}, "values": {"mean_surface_energy_J_per_m2": null, "ionisation_energy_eV": null, "electron_affinity_eV": null}, "ground_state": {"method": "r²SCAN+rVV10", "program": "dft", "energy_above_hull_meV_per_atom": 0, "magnetic_order": "none"}, "notes_on_the_results": {"notes": ["As cut, the slab has an electric field inside, from a polar cut or from charge that passes between its sides, and it wasn't relaxed. Another termination of this face needn't have one. Such a field tilts a slab's levels, and makes its energy depend on its thickness. So its figures are unreliable, and none is given as a value."], "on_the_method": {"known_error": "None applies, since it gives no value."}}, "run_times": {"this_property": ["The learned potential PET-OMat, first guess at the structure, which DFT may not use (14 atoms): 10 s on 4 vCPUs (AMD EPYC).", "The learned potential PET-OMat, screening and relaxations of candidate slabs, 4 runs (at most 128 atoms): from 62 s (1 face) to 4.1 min (13 faces) on 16 vCPUs, summing to 8.1 min.", "r²SCAN+rVV10 relaxation in a fixed cell, 8 runs (6 k-points, cell with vacuum): from 29 s (28 atoms, 5 steps) to 98 s (84 atoms, 5 steps) on 16 vCPUs (AMD EPYC), summing to 7.1 min.", "r²SCAN+rVV10 single point, 10 runs (cell with vacuum): from 16 s (28 atoms, 6 k-points) to 55 s (84 atoms, 6 k-points) on 16 vCPUs (AMD EPYC), summing to 5.2 min.", "r²SCAN+rVV10 single point, 8 runs: from 15 s (14 atoms, 30 k-points) to 56 s (28 atoms, 6 k-points, cell with vacuum) on 4 vCPUs, summing to 4.8 min.", "r²SCAN+rVV10 single point with band energies, 4 runs (6 k-points, cell with vacuum): from 49 s (42 atoms, bands at 17 k-points) to 3.0 min (84 atoms, bands at 14 k-points) on 16 vCPUs (AMD EPYC), summing to 7.7 min.", "r²SCAN+rVV10 single point with band energies, 2 runs (14 atoms, bands at 1 k-point): 16 s (18 k-points) and 19 s (32 k-points) on 4 vCPUs (AMD EPYC).", "HSE06 single point with band energies (14 atoms, 32 k-points, bands at 1 k-point): 45 s on 16 vCPUs (AMD EPYC).", "HSE06 single point, 4 runs (cell with vacuum): from 57 s (28 atoms, 4 k-points) to 2.2 min (56 atoms, 4 k-points) on 16 vCPUs (AMD EPYC), summing to 5.2 min.", "Together these used 9.4 vCPU-hours.", "These runs were for 6 cuts of its faces together."]}}